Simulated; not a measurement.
{"material": "amorphous Al₀.₆Ti₀.₄O₁.₇ on GaSb", "family": "amorphous insulators on silicon, germanium and other cubic channels", "design": {"channel": "GaSb", "host": "Al", "guest": "Ti", "share": 0.4, "nitrogen": 0}, "what": "one periodic stack of amorphous Al₀.₆Ti₀.₄O₁.₇ and GaSb(001), with two interfaces", "formula": "Al38Ga48Ti25O119Sb40", "method": "A stack is periodic, with two abrupt interfaces on GaSb(001), and has no native oxide, interlayer, hydrogen or fixed charge. Both of the channel's faces end in Ga. The insulator has just enough extra anions to take the electrons of the faces' cut bonds. The insulator was melted and quenched between the faces by the learned potential PET-MAD, with every mass set to 25 u, under restraints that keep the channel whole, its back bonds free of anions, the anions apart and the film unpolarised. Then r²SCAN relaxed it for up to about eight steps at one k-point, with the channel's inner planes held, and lined up the two sides by the potentials at their atoms. The insulator's edges are medians over 6 cells of the glass alone, which PET-MAD quenched and r²SCAN relaxed. They are from PBE0 with 1/ε∞ of exact exchange, in one snapshot of PET-MAD's zero-point and 300 K vibrations. The channel's edges are HSE06's at r²SCAN's lattice, with the valence edge raised as spin–orbit coupling raises r²SCAN's. The code is our DFT code, but for the channel's lattice and spin–orbit shift and the glass's ε∞, which are VASP's.", "check_against_measurements": {"summary": "This method failed its check, against internal photoemission from one group on 12 channels and photoemission from seven groups on silicon. Between channels, a change in the insulator's conduction edge over the channel's valence edge was 0.68 eV off (root mean square), where 0.5 was allowed and predicting no change gives 0.70. A change of insulator was 0.69 eV off for electrons, against 0.64, and 0.87 for holes, against 0.92. Without silica, both were about twice as far off as predicting no change. Against internal photoemission, the conduction edges of insulators other than silica lay 0.5 eV too low on silicon, on average, and 0.5 eV too high on germanium. Barriers for holes were 0.7 eV too high on average, and Al₂O₃'s and HfO₂'s on silicon 0.9 to 2.3 eV too high. Nine of the alloy channels weren't compared, SiGe among them. The channel's gap, which the barrier for electrons subtracts, is unchecked, as are the density, the permittivity and the bonds.", "properties": {}}, "caveats": ["The potential feels no long-range field, and it sets where the ions near the interface end up, and so the interface's dipole. Melting eight pairs again in r²SCAN moved their mean barriers by up to 0.7 eV, and the standard errors leave that out.", "A stack has a gap if r²SCAN gives it over 0.3 eV at its one k-point. The others are averaged in, and the mean is unsound if they are the majority.", "By our own rule, a cell is partly crystallised if its cations' strongest Bragg peak is over half a perfect crystal's. Glassy ones have 0.15 to 0.4 of it, and some lie between.", "The hybrid's gaps of these glasses can miss those of real films by about 2 eV either way. Silica's is 9.9 eV against a measured 8.9 (Afanas'ev and Stesmans, 2000)."], "against_photoemission": "This very pair wasn't compared. In the check's Al₂O₃ on GaSb, the insulator's conduction edge over the channel's valence edge is within 0.1 eV of one group's measured value, and the barrier for holes is 1.14 eV above what follows from that group's gap of the insulator. This design may miss by another amount.", "this_stack": {"electron_barrier_ev": 1.119, "hole_barrier_ev": 4.215, "r2scan_gap_at_one_k_point_ev": 0.496}, "mean_of_all_stacks": {"electron_barrier_ev": 1.525, "hole_barrier_ev": 3.812, "percent_with_a_gap": 100.0}, "partly_crystallised": false, "strongest_bragg_peak_of_the_cations": 0.153, "mean_atom_of_the_channel_faces": {"bonds_to_insulator_anions": 2.125, "bonds_to_insulator_cations": 0.312, "bonds_along_the_face": 0.0, "share_with_under_four_bonds": 0.062}, "largest_force_left_ev_angstrom": 0.069, "quench_ps": 13.8, "structure_from_learned_potential": {"lattice_angstrom": [[12.272, 0.0, 0.0], [0.0, 12.272, 0.0], [0.0, 0.0, 32.869]], "sites_fractional": [["Ga", 0.0632, 0.0472, 0.4712], ["Ga", 0.2916, 0.2934, 0.4667], ["Ga", 0.0292, 0.5088, 0.4636], ["Ga", 0.2382, 0.6776, 0.4795], ["Ga", 0.5172, 0.0017, 0.4756], ["Ga", 0.78, 0.2871, 0.4866], ["Ga", 0.5153, 0.4916, 0.4577], ["Ga", 0.7048, 0.7021, 0.4574], ["Sb", 0.1438, 0.3815, 0.4151], ["Sb", 0.3836, 0.1248, 0.4274], ["Sb", 0.136, 0.8754, 0.4262], ["Sb", 0.3768, 0.6235, 0.4194], ["Sb", 0.6397, 0.3531, 0.4214], ["Sb", 0.8867, 0.1365, 0.4312], ["Sb", 0.6233, 0.8753, 0.422], ["Sb", 0.8778, 0.6174, 0.4183], ["Ga", 0.0009, 0.2512, 0.3758], ["Ga", 0.2483, 0.9985, 0.3764], ["Ga", 0.0035, 0.7599, 0.3761], ["Ga", 0.2582, 0.508, 0.3699], ["Ga", 0.501, 0.244, 0.3751], ["Ga", 0.76, 0.0094, 0.3778], ["Ga", 0.4978, 0.7543, 0.3734], ["Ga", 0.7497, 0.4934, 0.374], ["Sb", 0.125, 0.125, 0.3267], ["Sb", 0.375, 0.375, 0.3267], ["Sb", 0.125, 0.625, 0.3267], ["Sb", 0.375, 0.875, 0.3267], ["Sb", 0.625, 0.125, 0.3267], ["Sb", 0.875, 0.375, 0.3267], ["Sb", 0.625, 0.625, 0.3267], ["Sb", 0.875, 0.875, 0.3267], ["Ga", 0.0, 0.0, 0.28], ["Ga", 0.25, 0.25, 0.28], ["Ga", 0.0, 0.5, 0.28], ["Ga", 0.25, 0.75, 0.28], ["Ga", 0.5, 0.0, 0.28], ["Ga", 0.75, 0.25, 0.28], ["Ga", 0.5, 0.5, 0.28], ["Ga", 0.75, 0.75, 0.28], ["Sb", 0.125, 0.375, 0.2334], ["Sb", 0.375, 0.125, 0.2334], ["Sb", 0.125, 0.875, 0.2334], ["Sb", 0.375, 0.625, 0.2334], ["Sb", 0.625, 0.375, 0.2334], ["Sb", 0.875, 0.125, 0.2334], ["Sb", 0.625, 0.875, 0.2334], ["Sb", 0.875, 0.625, 0.2334], ["Ga", 0.0, 0.25, 0.1867], ["Ga", 0.25, 0.0, 0.1867], ["Ga", 0.0, 0.75, 0.1867], ["Ga", 0.25, 0.5, 0.1867], ["Ga", 0.5, 0.25, 0.1867], ["Ga", 0.75, 0.0, 0.1867], ["Ga", 0.5, 0.75, 0.1867], ["Ga", 0.75, 0.5, 0.1867], ["Sb", 0.125, 0.125, 0.14], ["Sb", 0.375, 0.375, 0.14], ["Sb", 0.125, 0.625, 0.14], ["Sb", 0.375, 0.875, 0.14], ["Sb", 0.625, 0.125, 0.14], ["Sb", 0.875, 0.375, 0.14], ["Sb", 0.625, 0.625, 0.14], ["Sb", 0.875, 0.875, 0.14], ["Ga", 0.0038, 0.9983, 0.093], ["Ga", 0.2456, 0.2538, 0.0936], ["Ga", 0.9843, 0.5164, 0.098], ["Ga", 0.245, 0.7544, 0.0934], ["Ga", 0.4837, 0.0129, 0.0961], ["Ga", 0.7451, 0.2526, 0.089], ["Ga", 0.5076, 0.4957, 0.0893], ["Ga", 0.7378, 0.7583, 0.0931], ["Sb", 0.1144, 0.3949, 0.0573], ["Sb", 0.3561, 0.1195, 0.0451], ["Sb", 0.1348, 0.8867, 0.0464], ["Sb", 0.3751, 0.6307, 0.0471], ["Sb", 0.6359, 0.3821, 0.0351], ["Sb", 0.8827, 0.1268, 0.0449], ["Sb", 0.6042, 0.8881, 0.052], ["Sb", 0.8762, 0.64, 0.0466], ["Ga", 0.0009, 0.2811, 0.0052], ["Ga", 0.2699, 0.988, 0.9829], ["Ga", 0.0233, 0.7506, 0.0006], ["Ga", 0.2132, 0.5364, 0.0092], ["Ga", 0.4888, 0.2422, 0.0012], ["Ga", 0.7658, 0.9707, 0.0092], ["Ga", 0.467, 0.7813, 0.0009], ["Ga", 0.8335, 0.4967, 0.9891], ["Ti", 0.0969, 0.9087, 0.5641], ["O", 0.474, 0.2697, 0.8852], ["Al", 0.7667, 0.5056, 0.7629], ["Ti", 0.5729, 0.3383, 0.7823], ["Al", 0.2388, 0.8428, 0.8567], ["O", 0.3565, 0.7331, 0.6365], ["O", 0.2879, 0.5854, 0.5233], ["O", 0.8105, 0.5514, 0.6312], ["Al", 0.2409, 0.7558, 0.668], ["Ti", 0.1077, 0.5224, 0.6247], ["Ti", 0.5672, 0.5024, 0.5941], ["O", 0.8545, 0.3424, 0.6719], ["O", 0.5729, 0.64, 0.6198], ["Al", 0.7253, 0.6635, 0.6125], ["O", 0.304, 0.7717, 0.8169], ["O", 0.1442, 0.0573, 0.5973], ["O", 0.6359, 0.573, 0.4803], ["O", 0.2352, 0.3359, 0.5214], ["O", 0.5443, 0.7337, 0.9537], ["O", 0.2369, 0.5512, 0.7715], ["O", 0.1724, 0.1118, 0.6775], ["O", 0.6903, 0.566, 0.5687], ["O", 0.5109, 0.2462, 0.6815], ["O", 0.2754, 0.4939, 0.5927], ["O", 0.3588, 0.8815, 0.8795], ["O", 0.8398, 0.0469, 0.5881], ["O", 0.9346, 0.3881, 0.9718], ["Al", 0.6626, 0.0901, 0.6288], ["Al", 0.8596, 0.6133, 0.6773], ["O", 0.7939, 0.7918, 0.5921], ["O", 0.9554, 0.8977, 0.7448], ["O", 0.4792, 0.4227, 0.7439], ["O", 0.0186, 0.9884, 0.8941], ["Ti", 0.1321, 0.4631, 0.7949], ["Al", 0.0322, 0.6576, 0.5412], ["O", 0.7385, 0.0243, 0.8074], ["O", 0.0249, 0.2696, 0.7038], ["Al", 0.0673, 0.8847, 0.9239], ["O", 0.5473, 0.8346, 0.6666], ["Ti", 0.2807, 0.6643, 0.5837], ["O", 0.3789, 0.1271, 0.5489], ["Al", 0.1694, 0.2383, 0.7056], ["Al", 0.4699, 0.9572, 0.6573], ["O", 0.2977, 0.2274, 0.6105], ["O", 0.0272, 0.3373, 0.8245], ["O", 0.0141, 0.3981, 0.506], ["Al", 0.5088, 0.4, 0.875], ["O", 0.8688, 0.563, 0.94], ["Al", 0.9249, 0.4484, 0.5452], ["O", 0.1452, 0.9236, 0.8284], ["O", 0.513, 0.5007, 0.9103], ["O", 0.3551, 0.0861, 0.8094], ["Ti", 0.894, 0.1867, 0.6793], ["Al", 0.8657, 0.97, 0.7101], ["O", 0.347, 0.0561, 0.9356], ["O", 0.3227, 0.6374, 0.9186], ["O", 0.3856, 0.7407, 0.5612], ["O", 0.9084, 0.6797, 0.8668], ["O", 0.2038, 0.8923, 0.6718], ["O", 0.1286, 0.238, 0.9803], ["O", 0.9781, 0.1775, 0.6298], ["Ti", 0.1514, 0.2895, 0.8598], ["O", 0.1475, 0.1466, 0.8356], ["O", 0.7941, 0.4195, 0.5141], ["Ti", 0.1725, 0.6462, 0.9259], ["Ti", 0.4696, 0.6426, 0.9123], ["O", 0.9765, 0.7812, 0.9462], ["O", 0.9966, 0.5232, 0.6646], ["O", 0.1481, 0.3872, 0.6408], ["Ti", 0.2899, 0.0756, 0.5895], ["O", 0.9751, 0.7921, 0.544], ["O", 0.4797, 0.4774, 0.5533], ["O", 0.5359, 0.1628, 0.9554], ["O", 0.2927, 0.3217, 0.6891], ["O", 0.5492, 0.4209, 0.8258], ["O", 0.3998, 0.4088, 0.484], ["O", 0.0839, 0.3478, 0.9083], ["O", 0.1552, 0.7842, 0.8973], ["O", 0.1329, 0.1805, 0.479], ["O", 0.4938, 0.6207, 0.6965], ["Al", 0.7012, 0.1441, 0.838], ["Ti", 0.3955, 0.1989, 0.9233], ["O", 0.0532, 0.9876, 0.5238], ["O", 0.0408, 0.5319, 0.5752], ["O", 0.2862, 0.7256, 0.717], ["Al", 0.3484, 0.8554, 0.5326], ["O", 0.5571, 0.9457, 0.9219], ["O", 0.2279, 0.3845, 0.8325], ["O", 0.0255, 0.2178, 0.5518], ["O", 0.0051, 0.9231, 0.6135], ["O", 0.7251, 0.0008, 0.9569], ["O", 0.7659, 0.1622, 0.6531], ["O", 0.8385, 0.1004, 0.7349], ["Al", 0.0637, 0.0523, 0.6419], ["Al", 0.7992, 0.4076, 0.6282], ["O", 0.8455, 0.4897, 0.8088], ["O", 0.8892, 0.6815, 0.7782], ["O", 0.5502, 0.0383, 0.7552], ["O", 0.0492, 0.4462, 0.7476], ["Ti", 0.3352, 0.4542, 0.5344], ["O", 0.8463, 0.5158, 0.7186], ["Al", 0.9257, 0.6122, 0.8232], ["O", 0.7945, 0.9314, 0.5187], ["O", 0.498, 0.6948, 0.8641], ["O", 0.6025, 0.0871, 0.5155], ["Ti", 0.5077, 0.0622, 0.5607], ["Al", 0.5462, 0.2952, 0.6327], ["Ti", 0.9099, 0.2013, 0.5799], ["O", 0.2585, 0.2456, 0.9006], ["O", 0.8254, 0.209, 0.8201], ["O", 0.6526, 0.5893, 0.7607], ["O", 0.4324, 0.6669, 0.7784], ["O", 0.5866, 0.1985, 0.8115], ["Al", 0.9714, 0.4504, 0.9206], ["O", 0.1576, 0.7309, 0.5644], ["Ti", 0.2951, 0.3594, 0.6301], ["O", 0.5696, 0.1808, 0.6023], ["O", 0.8966, 0.5858, 0.531], ["O", 0.0604, 0.5638, 0.8204], ["Ti", 0.741, 0.0463, 0.5422], ["Al", 0.4754, 0.1237, 0.7908], ["O", 0.28, 0.8151, 0.4897], ["O", 0.8803, 0.391, 0.8837], ["O", 0.7939, 0.924, 0.6626], ["Al", 0.4171, 0.3192, 0.7145], ["Al", 0.627, 0.0735, 0.9295], ["Ti", 0.6733, 0.8408, 0.9471], ["Al", 0.1016, 0.2826, 0.514], ["Al", 0.8613, 0.9152, 0.6144], ["Al", 0.878, 0.6964, 0.9164], ["O", 0.6559, 0.3876, 0.621], ["O", 0.7594, 0.8219, 0.9924], ["O", 0.7535, 0.7705, 0.9135], ["O", 0.2222, 0.4646, 0.9607], ["Al", 0.6913, 0.8337, 0.682], ["O", 0.1419, 0.6581, 0.983], ["O", 0.7035, 0.3711, 0.7656], ["Al", 0.863, 0.0937, 0.7875], ["Al", 0.083, 0.9243, 0.7772], ["O", 0.9505, 0.7161, 0.6928], ["Al", 0.506, 0.1152, 0.7088], ["O", 0.1159, 0.7756, 0.7671], ["O", 0.0941, 0.6278, 0.4914], ["O", 0.0695, 0.5584, 0.9104], ["O", 0.8797, 0.3579, 0.5869], ["O", 0.7229, 0.8835, 0.732], ["O", 0.2549, 0.9342, 0.5612], ["Ti", 0.2621, 0.6936, 0.768], ["Ti", 0.514, 0.5776, 0.7463], ["O", 0.3883, 0.0236, 0.6966], ["Ti", 0.978, 0.7476, 0.744], ["O", 0.5829, 0.0425, 0.6706], ["Ti", 0.2025, 0.3232, 0.9468], ["Ti", 0.8852, 0.3544, 0.833], ["O", 0.7497, 0.7159, 0.511], ["O", 0.5548, 0.8517, 0.8032], ["Ti", 0.6449, 0.9349, 0.776], ["Al", 0.7486, 0.5647, 0.5187], ["O", 0.2153, 0.2248, 0.7551], ["Al", 0.2402, 0.0018, 0.7021], ["O", 0.4647, 0.9387, 0.5246], ["O", 0.7992, 0.1889, 0.5328], ["O", 0.417, 0.0022, 0.6106], ["O", 0.4605, 0.2186, 0.7505], ["Ti", 0.971, 0.4184, 0.703], ["Al", 0.4509, 0.7602, 0.8206], ["Al", 0.0644, 0.031, 0.8485], ["O", 0.6797, 0.1347, 0.8877], ["O", 0.4505, 0.4021, 0.6284], ["O", 0.1426, 0.9378, 0.9638], ["O", 0.6426, 0.9976, 0.5869], ["O", 0.3763, 0.8757, 0.9724], ["Al", 0.486, 0.7044, 0.6547], ["O", 0.7396, 0.7065, 0.6672], ["O", 0.3628, 0.2854, 0.9665], ["Al", 0.2291, 0.1179, 0.7889], ["O", 0.188, 0.0042, 0.7539], ["Al", 0.4152, 0.9312, 0.9226], ["Al", 0.8335, 0.8025, 0.5382], ["O", 0.9647, 0.0404, 0.6814], ["O", 0.9838, 0.0307, 0.8032], ["O", 0.1732, 0.6504, 0.6396]]}, "structure_after_r2scan": {"lattice_angstrom": [[12.272, 0.0, 0.0], [0.0, 12.272, 0.0], [0.0, 0.0, 32.869]], "sites_fractional": [["Ga", 0.0636, 0.0404, 0.4682], ["Ga", 0.2964, 0.2916, 0.4641], ["Ga", 0.0317, 0.507, 0.4619], ["Ga", 0.241, 0.6791, 0.477], ["Ga", 0.5193, 0.9963, 0.4738], ["Ga", 0.7846, 0.2824, 0.4832], ["Ga", 0.5191, 0.4894, 0.4551], ["Ga", 0.7085, 0.7009, 0.4561], ["Sb", 0.1471, 0.3799, 0.4142], ["Sb", 0.3846, 0.1202, 0.4271], ["Sb", 0.1347, 0.8688, 0.4246], ["Sb", 0.3789, 0.6198, 0.4186], ["Sb", 0.6415, 0.3482, 0.4201], ["Sb", 0.8892, 0.135, 0.4305], ["Sb", 0.6261, 0.8732, 0.421], ["Sb", 0.8799, 0.6151, 0.4175], ["Ga", 0.0019, 0.2511, 0.3751], ["Ga", 0.2466, 0.9957, 0.376], ["Ga", 0.0034, 0.7597, 0.3749], ["Ga", 0.2593, 0.508, 0.3688], ["Ga", 0.4989, 0.2417, 0.3744], ["Ga", 0.7607, 0.0102, 0.377], ["Ga", 0.497, 0.7537, 0.3732], ["Ga", 0.7493, 0.4925, 0.3734], ["Sb", 0.125, 0.125, 0.3267], ["Sb", 0.375, 0.375, 0.3267], ["Sb", 0.125, 0.625, 0.3267], ["Sb", 0.375, 0.875, 0.3267], ["Sb", 0.625, 0.125, 0.3267], ["Sb", 0.875, 0.375, 0.3267], ["Sb", 0.625, 0.625, 0.3267], ["Sb", 0.875, 0.875, 0.3267], ["Ga", 0.0, 0.0, 0.28], ["Ga", 0.25, 0.25, 0.28], ["Ga", 0.0, 0.5, 0.28], ["Ga", 0.25, 0.75, 0.28], ["Ga", 0.5, 0.0, 0.28], ["Ga", 0.75, 0.25, 0.28], ["Ga", 0.5, 0.5, 0.28], ["Ga", 0.75, 0.75, 0.28], ["Sb", 0.125, 0.375, 0.2334], ["Sb", 0.375, 0.125, 0.2334], ["Sb", 0.125, 0.875, 0.2334], ["Sb", 0.375, 0.625, 0.2334], ["Sb", 0.625, 0.375, 0.2334], ["Sb", 0.875, 0.125, 0.2334], ["Sb", 0.625, 0.875, 0.2334], ["Sb", 0.875, 0.625, 0.2334], ["Ga", 0.0, 0.25, 0.1867], ["Ga", 0.25, 0.0, 0.1867], ["Ga", 0.0, 0.75, 0.1867], ["Ga", 0.25, 0.5, 0.1867], ["Ga", 0.5, 0.25, 0.1867], ["Ga", 0.75, 0.0, 0.1867], ["Ga", 0.5, 0.75, 0.1867], ["Ga", 0.75, 0.5, 0.1867], ["Sb", 0.125, 0.125, 0.14], ["Sb", 0.375, 0.375, 0.14], ["Sb", 0.125, 0.625, 0.14], ["Sb", 0.375, 0.875, 0.14], ["Sb", 0.625, 0.125, 0.14], ["Sb", 0.875, 0.375, 0.14], ["Sb", 0.625, 0.625, 0.14], ["Sb", 0.875, 0.875, 0.14], ["Ga", 0.0046, 0.9981, 0.0925], ["Ga", 0.2483, 0.2502, 0.093], ["Ga", 0.9859, 0.5148, 0.0973], ["Ga", 0.247, 0.7523, 0.0934], ["Ga", 0.485, 0.0113, 0.095], ["Ga", 0.7471, 0.2505, 0.0885], ["Ga", 0.5096, 0.4947, 0.0888], ["Ga", 0.7398, 0.7552, 0.0923], ["Sb", 0.1143, 0.3895, 0.0567], ["Sb", 0.3567, 0.1153, 0.0422], ["Sb", 0.1356, 0.8827, 0.0452], ["Sb", 0.3743, 0.6272, 0.0458], ["Sb", 0.6381, 0.3788, 0.0326], ["Sb", 0.8816, 0.1218, 0.0432], ["Sb", 0.6007, 0.8809, 0.0505], ["Sb", 0.8762, 0.6355, 0.0447], ["Ga", 1.0, 0.2768, 0.0046], ["Ga", 0.2677, 0.9766, 0.9815], ["Ga", 0.0214, 0.7451, 0.9999], ["Ga", 0.2127, 0.5292, 0.0086], ["Ga", 0.4897, 0.238, 0.9989], ["Ga", 0.7601, 0.9663, 0.0082], ["Ga", 0.4655, 0.7752, 0.9981], ["Ga", 0.8278, 0.4887, 0.9883], ["Ti", 0.101, 0.9033, 0.5624], ["O", 0.4676, 0.2609, 0.8808], ["Al", 0.7636, 0.4982, 0.7624], ["Ti", 0.5699, 0.3345, 0.7807], ["Al", 0.2329, 0.8329, 0.8561], ["O", 0.3583, 0.7155, 0.6358], ["O", 0.292, 0.5827, 0.5211], ["O", 0.8134, 0.5462, 0.6298], ["Al", 0.2432, 0.743, 0.6668], ["Ti", 0.1079, 0.5146, 0.6227], ["Ti", 0.5698, 0.4975, 0.5914], ["O", 0.8532, 0.3357, 0.6696], ["O", 0.5762, 0.6337, 0.618], ["Al", 0.7274, 0.6582, 0.6109], ["O", 0.2896, 0.7514, 0.8183], ["O", 0.1477, 0.0518, 0.5941], ["O", 0.6389, 0.5704, 0.4779], ["O", 0.237, 0.3314, 0.5184], ["O", 0.5443, 0.7253, 0.9516], ["O", 0.2393, 0.5351, 0.7702], ["O", 0.1758, 0.1048, 0.6748], ["O", 0.6941, 0.5609, 0.5668], ["O", 0.5129, 0.244, 0.6802], ["O", 0.2789, 0.4896, 0.5899], ["O", 0.3679, 0.8639, 0.8725], ["O", 0.8483, 0.0357, 0.5845], ["O", 0.9333, 0.383, 0.9708], ["Al", 0.6584, 0.0898, 0.627], ["Al", 0.8541, 0.6073, 0.677], ["O", 0.7955, 0.7876, 0.5909], ["O", 0.957, 0.8883, 0.7415], ["O", 0.4792, 0.4218, 0.742], ["O", 0.0067, 0.9741, 0.8901], ["Ti", 0.1299, 0.4533, 0.7943], ["Al", 0.0347, 0.6538, 0.5393], ["O", 0.7344, 0.0173, 0.8044], ["O", 0.0267, 0.2652, 0.6996], ["Al", 0.062, 0.8777, 0.922], ["O", 0.5483, 0.8311, 0.6623], ["Ti", 0.2836, 0.6574, 0.5813], ["O", 0.3814, 0.1206, 0.5454], ["Al", 0.1705, 0.2315, 0.7031], ["Al", 0.4706, 0.9539, 0.6556], ["O", 0.3034, 0.2212, 0.608], ["O", 0.0242, 0.3303, 0.8227], ["O", 0.0174, 0.3935, 0.5039], ["Al", 0.5058, 0.3916, 0.8735], ["O", 0.8656, 0.5556, 0.939], ["Al", 0.9263, 0.4428, 0.5423], ["O", 0.1456, 0.9177, 0.8267], ["O", 0.5103, 0.4881, 0.9101], ["O", 0.3506, 0.0829, 0.8071], ["Ti", 0.8972, 0.1826, 0.675], ["Al", 0.8775, 0.967, 0.7072], ["O", 0.3482, 0.0459, 0.9286], ["O", 0.322, 0.6313, 0.9178], ["O", 0.3906, 0.7354, 0.5614], ["O", 0.9056, 0.6699, 0.8654], ["O", 0.2148, 0.8817, 0.6705], ["O", 0.1263, 0.2344, 0.978], ["O", 0.9816, 0.1728, 0.6268], ["Ti", 0.1491, 0.2811, 0.8595], ["O", 0.1405, 0.1385, 0.8336], ["O", 0.7966, 0.4142, 0.5112], ["Ti", 0.1711, 0.6379, 0.9264], ["Ti", 0.4692, 0.631, 0.9121], ["O", 0.9754, 0.7729, 0.9448], ["O", 0.9998, 0.5098, 0.6636], ["O", 0.1507, 0.3773, 0.6353], ["Ti", 0.2944, 0.0677, 0.5863], ["O", 0.9763, 0.787, 0.5434], ["O", 0.4832, 0.4706, 0.5507], ["O", 0.5342, 0.1576, 0.9523], ["O", 0.2931, 0.3156, 0.687], ["O", 0.5477, 0.4162, 0.8244], ["O", 0.4012, 0.4067, 0.4816], ["O", 0.0828, 0.3434, 0.9061], ["O", 0.1544, 0.7782, 0.8969], ["O", 0.1315, 0.1737, 0.4762], ["O", 0.5038, 0.6245, 0.6976], ["Al", 0.6988, 0.1365, 0.8353], ["Ti", 0.3945, 0.1896, 0.9208], ["O", 0.0587, 0.9789, 0.5214], ["O", 0.0429, 0.5285, 0.5733], ["O", 0.2801, 0.7029, 0.7155], ["Al", 0.3577, 0.8494, 0.5317], ["O", 0.5569, 0.9379, 0.9188], ["O", 0.2253, 0.3751, 0.8311], ["O", 0.026, 0.2134, 0.549], ["O", 0.0098, 0.9178, 0.6128], ["O", 0.7232, 0.9961, 0.9554], ["O", 0.7707, 0.1554, 0.6472], ["O", 0.8399, 0.0916, 0.7321], ["Al", 0.068, 0.0491, 0.6387], ["Al", 0.8005, 0.4027, 0.6259], ["O", 0.8458, 0.4816, 0.8071], ["O", 0.891, 0.674, 0.7766], ["O", 0.5465, 0.0355, 0.7534], ["O", 0.0448, 0.4379, 0.7472], ["Ti", 0.3367, 0.45, 0.5318], ["O", 0.8399, 0.5083, 0.717], ["Al", 0.9251, 0.6038, 0.8218], ["O", 0.7958, 0.9255, 0.5154], ["O", 0.4958, 0.6796, 0.8632], ["O", 0.6067, 0.0842, 0.5132], ["Ti", 0.5126, 0.0603, 0.5578], ["Al", 0.5463, 0.2935, 0.6313], ["Ti", 0.9101, 0.1963, 0.5768], ["O", 0.255, 0.2377, 0.8986], ["O", 0.8237, 0.2007, 0.8173], ["O", 0.6508, 0.5835, 0.7627], ["O", 0.4291, 0.6699, 0.779], ["O", 0.5849, 0.1939, 0.8091], ["Al", 0.9691, 0.4447, 0.9204], ["O", 0.1624, 0.7281, 0.5616], ["Ti", 0.2976, 0.3526, 0.6275], ["O", 0.5672, 0.1798, 0.6004], ["O", 0.8999, 0.5802, 0.5282], ["O", 0.0612, 0.5581, 0.8186], ["Ti", 0.7462, 0.0402, 0.5405], ["Al", 0.4716, 0.1205, 0.7891], ["O", 0.3022, 0.809, 0.487], ["O", 0.8797, 0.3831, 0.8825], ["O", 0.7999, 0.9142, 0.6636], ["Al", 0.4178, 0.3178, 0.7127], ["Al", 0.6252, 0.0657, 0.9273], ["Ti", 0.6742, 0.8334, 0.9454], ["Al", 0.1035, 0.2766, 0.5109], ["Al", 0.8657, 0.9087, 0.614], ["Al", 0.8765, 0.6882, 0.9153], ["O", 0.6575, 0.3829, 0.6187], ["O", 0.7627, 0.8177, 0.9891], ["O", 0.7517, 0.7618, 0.9111], ["O", 0.2189, 0.461, 0.9587], ["Al", 0.6897, 0.8276, 0.6814], ["O", 0.1413, 0.6532, 0.9825], ["O", 0.7016, 0.3639, 0.7639], ["Al", 0.8593, 0.0835, 0.7852], ["Al", 0.0838, 0.915, 0.7755], ["O", 0.9523, 0.7034, 0.6911], ["Al", 0.5053, 0.1119, 0.7075], ["O", 0.1162, 0.7686, 0.7652], ["O", 0.0976, 0.6253, 0.4899], ["O", 0.0667, 0.553, 0.9095], ["O", 0.8811, 0.354, 0.5844], ["O", 0.7002, 0.8648, 0.7327], ["O", 0.2604, 0.929, 0.5584], ["Ti", 0.2642, 0.6776, 0.7677], ["Ti", 0.5125, 0.5786, 0.7478], ["O", 0.3888, 0.0204, 0.6944], ["Ti", 0.9802, 0.7379, 0.7421], ["O", 0.5829, 0.0399, 0.6689], ["Ti", 0.2031, 0.3179, 0.9455], ["Ti", 0.8831, 0.3459, 0.832], ["O", 0.7521, 0.7112, 0.5098], ["O", 0.5375, 0.8565, 0.8056], ["Ti", 0.6334, 0.9265, 0.7759], ["Al", 0.7512, 0.5601, 0.5163], ["O", 0.209, 0.2177, 0.7531], ["Al", 0.2422, 0.9945, 0.7004], ["O", 0.4734, 0.9336, 0.5241], ["O", 0.8018, 0.1841, 0.5315], ["O", 0.4207, 0.9982, 0.6083], ["O", 0.4568, 0.2162, 0.7487], ["Ti", 0.9676, 0.4112, 0.7025], ["Al", 0.4361, 0.7655, 0.827], ["Al", 0.0585, 0.0216, 0.8462], ["O", 0.6773, 0.125, 0.8848], ["O", 0.4517, 0.4002, 0.6267], ["O", 0.1433, 0.9424, 0.9568], ["O", 0.6467, 0.9979, 0.5851], ["O", 0.374, 0.8665, 0.9675], ["Al", 0.4899, 0.6981, 0.6534], ["O", 0.739, 0.701, 0.6656], ["O", 0.3603, 0.2784, 0.9635], ["Al", 0.2237, 0.1122, 0.7873], ["O", 0.1866, 0.9971, 0.7516], ["Al", 0.4157, 0.9203, 0.9181], ["Al", 0.8349, 0.7985, 0.5369], ["O", 0.9715, 0.0385, 0.6786], ["O", 0.9813, 0.0199, 0.8], ["O", 0.1711, 0.6436, 0.6368]]}, "definitions": "The barrier for holes is the channel's valence edge less the insulator's, and that for electrons is the insulator's conduction edge less the channel's. By our own rule, the glass's valence edge passes over one filled level for every 20 anions, which in oxides usually puts it 0.2 to 0.7 eV under the highest, and with nitrogen can put it further. Its conduction edge passes over up to as many empty levels that are spread over fewer than ten atoms.", "run_times": ["r²SCAN and HSE06 on the channel's crystal in our DFT code (8 atoms): 64 s on 16 vCPUs (AMD EPYC).", "melt, quench and vibrations of the glass with PET-MAD, 6 runs (116 atoms): 2,642 to 3,675 s each on 4 vCPUs (AMD EPYC).", "r²SCAN relaxation of the glass in our DFT code, 6 runs (116 atoms): 158 to 396 s each on 16 vCPUs (AMD EPYC, Intel Xeon).", "levels of the glass in our DFT code, once with HSE06 and twice with dielectric-dependent PBE0, 6 runs (116 atoms): 231 to 496 s each on 16 vCPUs (AMD EPYC, Intel Xeon).", "melt and quench of the insulator on the channel with PET-MAD, 10 runs (270 atoms): 803 to 1,779 s each on 16 vCPUs (AMD EPYC, Intel Xeon).", "r²SCAN relaxation of the stack in our DFT code, 10 runs (270 atoms): 273 to 785 s each on 16 vCPUs (AMD EPYC, Intel Xeon)."]}